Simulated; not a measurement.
{"material": "amorphous Hf₀.₇Ga₀.₃O₁.₈₅ on Ga₂AsP", "family": "amorphous insulators on silicon, germanium and other cubic channels", "design": {"channel": "Ga2AsP", "host": "Hf", "guest": "Ga", "share": 0.3, "nitrogen": 0}, "what": "one periodic stack of amorphous Hf₀.₇Ga₀.₃O₁.₈₅ and Ga₂AsP(001), with two interfaces", "formula": "Ga62Hf32As20O97P20", "method": "A stack is periodic, with two abrupt interfaces on Ga₂AsP(001), and has no native oxide, interlayer, hydrogen or fixed charge. Both of the channel's faces end in Ga. The insulator has just enough extra anions to take the electrons of the faces' cut bonds. The channel is an unstrained, ordered cell of eight atoms, and not a random alloy. The insulator was melted and quenched between the faces by the learned potential PET-MAD, with every mass set to 25 u, under restraints that keep the channel whole, its back bonds free of anions, the anions apart and the film unpolarised. Then r²SCAN relaxed it for up to about eight steps at one k-point, with the channel's inner planes held, and lined up the two sides by the potentials at their atoms. The insulator's edges are medians over 6 cells of the glass alone, which PET-MAD quenched and r²SCAN relaxed. They are from PBE0 with 1/ε∞ of exact exchange, in one snapshot of PET-MAD's zero-point and 300 K vibrations. The channel's edges are HSE06's at r²SCAN's lattice, with the valence edge raised as spin–orbit coupling raises r²SCAN's. The code is our DFT code, but for the channel's lattice and spin–orbit shift and the glass's ε∞, which are VASP's.", "check_against_measurements": {"summary": "This method failed its check, against internal photoemission from one group on 12 channels and photoemission from seven groups on silicon. Between channels, a change in the insulator's conduction edge over the channel's valence edge was 0.68 eV off (root mean square), where 0.5 was allowed and predicting no change gives 0.70. A change of insulator was 0.69 eV off for electrons, against 0.64, and 0.87 for holes, against 0.92. Without silica, both were about twice as far off as predicting no change. Against internal photoemission, the conduction edges of insulators other than silica lay 0.5 eV too low on silicon, on average, and 0.5 eV too high on germanium. Barriers for holes were 0.7 eV too high on average, and Al₂O₃'s and HfO₂'s on silicon 0.9 to 2.3 eV too high. Nine of the alloy channels weren't compared, SiGe among them. The channel's gap, which the barrier for electrons subtracts, is unchecked, as are the density, the permittivity and the bonds.", "properties": {}}, "caveats": ["The potential feels no long-range field, and it sets where the ions near the interface end up, and so the interface's dipole. Melting eight pairs again in r²SCAN moved their mean barriers by up to 0.7 eV, and the standard errors leave that out.", "A stack has a gap if r²SCAN gives it over 0.3 eV at its one k-point. The others are averaged in, and the mean is unsound if they are the majority.", "By our own rule, a cell is partly crystallised if its cations' strongest Bragg peak is over half a perfect crystal's. Glassy ones have 0.15 to 0.4 of it, and some lie between.", "The hybrid's gaps of these glasses can miss those of real films by about 2 eV either way. Silica's is 9.9 eV against a measured 8.9 (Afanas'ev and Stesmans, 2000)."], "this_stack": {"electron_barrier_ev": 1.341, "hole_barrier_ev": 2.812, "r2scan_gap_at_one_k_point_ev": 2.015}, "mean_of_all_stacks": {"electron_barrier_ev": 1.272, "hole_barrier_ev": 2.881, "percent_with_a_gap": 100.0}, "partly_crystallised": false, "strongest_bragg_peak_of_the_cations": 0.211, "mean_atom_of_the_channel_faces": {"bonds_to_insulator_anions": 2.0, "bonds_to_insulator_cations": 0.062, "bonds_along_the_face": 0.0, "share_with_under_four_bonds": 0.062}, "largest_force_left_ev_angstrom": 0.065, "quench_ps": 13.8, "structure_from_learned_potential": {"lattice_angstrom": [[11.115, 0.0, 0.0], [0.0, 11.115, 0.0], [0.0, 0.0, 31.276]], "sites_fractional": [["Ga", 0.9725, 0.9777, 0.4463], ["Ga", 0.2863, 0.2968, 0.4476], ["Ga", 0.0392, 0.537, 0.4383], ["Ga", 0.2431, 0.7466, 0.4436], ["Ga", 0.5388, 0.0252, 0.4449], ["Ga", 0.7521, 0.2456, 0.4461], ["Ga", 0.5413, 0.5163, 0.4504], ["Ga", 0.7545, 0.7683, 0.4393], ["P", 0.1348, 0.3796, 0.4028], ["As", 0.3774, 0.1303, 0.406], ["P", 0.1251, 0.8807, 0.4027], ["As", 0.3919, 0.6307, 0.4044], ["P", 0.64, 0.3813, 0.4023], ["As", 0.8789, 0.1244, 0.3995], ["P", 0.6296, 0.8872, 0.3969], ["As", 0.8807, 0.6304, 0.3992], ["Ga", 0.0079, 0.251, 0.3565], ["Ga", 0.2489, 0.0051, 0.3579], ["Ga", 0.0112, 0.7559, 0.3552], ["Ga", 0.2576, 0.5093, 0.3571], ["Ga", 0.5082, 0.2554, 0.3587], ["Ga", 0.7515, 0.0069, 0.3534], ["Ga", 0.5066, 0.7549, 0.3561], ["Ga", 0.7511, 0.501, 0.3555], ["P", 0.125, 0.125, 0.311], ["As", 0.375, 0.375, 0.311], ["P", 0.125, 0.625, 0.311], ["As", 0.375, 0.875, 0.311], ["P", 0.625, 0.125, 0.311], ["As", 0.875, 0.375, 0.311], ["P", 0.625, 0.625, 0.311], ["As", 0.875, 0.875, 0.311], ["Ga", 0.0044, 0.0, 0.2665], ["Ga", 0.2456, 0.25, 0.2665], ["Ga", 0.0044, 0.5, 0.2665], ["Ga", 0.2456, 0.75, 0.2665], ["Ga", 0.5044, 0.0, 0.2665], ["Ga", 0.7456, 0.25, 0.2665], ["Ga", 0.5044, 0.5, 0.2665], ["Ga", 0.7456, 0.75, 0.2665], ["P", 0.125, 0.375, 0.2221], ["As", 0.375, 0.125, 0.2221], ["P", 0.125, 0.875, 0.2221], ["As", 0.375, 0.625, 0.2221], ["P", 0.625, 0.375, 0.2221], ["As", 0.875, 0.125, 0.2221], ["P", 0.625, 0.875, 0.2221], ["As", 0.875, 0.625, 0.2221], ["Ga", 0.0044, 0.25, 0.1777], ["Ga", 0.2456, 0.0, 0.1777], ["Ga", 0.0044, 0.75, 0.1777], ["Ga", 0.2456, 0.5, 0.1777], ["Ga", 0.5044, 0.25, 0.1777], ["Ga", 0.7456, 0.0, 0.1777], ["Ga", 0.5044, 0.75, 0.1777], ["Ga", 0.7456, 0.5, 0.1777], ["P", 0.125, 0.125, 0.1333], ["As", 0.375, 0.375, 0.1333], ["P", 0.125, 0.625, 0.1333], ["As", 0.375, 0.875, 0.1333], ["P", 0.625, 0.125, 0.1333], ["As", 0.875, 0.375, 0.1333], ["P", 0.625, 0.625, 0.1333], ["As", 0.875, 0.875, 0.1333], ["Ga", 0.0095, 0.9985, 0.0871], ["Ga", 0.2506, 0.2416, 0.0873], ["Ga", 0.0069, 0.4961, 0.0918], ["Ga", 0.2528, 0.7474, 0.0878], ["Ga", 0.5036, 0.0012, 0.0882], ["Ga", 0.7468, 0.249, 0.0869], ["Ga", 0.51, 0.4952, 0.0877], ["Ga", 0.7408, 0.752, 0.089], ["P", 0.1161, 0.3642, 0.048], ["As", 0.385, 0.121, 0.039], ["P", 0.1412, 0.8774, 0.0417], ["As", 0.3841, 0.6189, 0.0427], ["P", 0.6359, 0.3836, 0.0394], ["As", 0.8718, 0.1159, 0.0433], ["P", 0.617, 0.8708, 0.0422], ["As", 0.8803, 0.6274, 0.0503], ["Ga", 0.9818, 0.258, 0.9997], ["Ga", 0.2896, 0.9602, 0.9924], ["Ga", 0.0171, 0.7411, 0.0067], ["Ga", 0.2237, 0.5056, 0.0101], ["Ga", 0.5293, 0.2458, 0.9959], ["Ga", 0.7277, 0.0052, 0.9991], ["Ga", 0.5046, 0.7446, 0.9931], ["Ga", 0.7954, 0.4929, 0.9989], ["Ga", 0.3163, 0.7347, 0.9173], ["O", 0.7631, 0.2013, 0.634], ["O", 0.5622, 0.4923, 0.5108], ["O", 0.6832, 0.7086, 0.7086], ["O", 0.1894, 0.3626, 0.6013], ["O", 0.6934, 0.3132, 0.9003], ["O", 0.404, 0.7598, 0.8652], ["O", 0.922, 0.0419, 0.7062], ["Ga", 0.7971, 0.3454, 0.6567], ["O", 0.7364, 0.7297, 0.7984], ["O", 0.1526, 0.8758, 0.741], ["Hf", 0.6427, 0.6151, 0.758], ["O", 0.1912, 0.1159, 0.7228], ["Hf", 0.3967, 0.8365, 0.7936], ["O", 0.4514, 0.2928, 0.9455], ["O", 0.8144, 0.5708, 0.9445], ["O", 0.7577, 0.9578, 0.9435], ["Ga", 0.5593, 0.9125, 0.6351], ["Ga", 0.3386, 0.3424, 0.6294], ["Ga", 0.4087, 0.8642, 0.5272], ["Hf", 0.2261, 0.1435, 0.7898], ["O", 0.4624, 0.5111, 0.8584], ["O", 0.5033, 0.2036, 0.5401], ["O", 0.0624, 0.048, 0.7926], ["Hf", 0.3377, 0.5697, 0.8149], ["Hf", 0.014, 0.7858, 0.6383], ["O", 0.5907, 0.4384, 0.7848], ["O", 0.8231, 0.563, 0.5399], ["O", 0.9927, 0.7663, 0.7017], ["O", 0.2418, 0.457, 0.9537], ["O", 0.2794, 0.7952, 0.4984], ["Hf", 0.2778, 0.9602, 0.7058], ["Hf", 0.974, 0.927, 0.7512], ["Ga", 0.0466, 0.2921, 0.617], ["Hf", 0.7571, 0.336, 0.7613], ["Hf", 0.5539, 0.659, 0.8899], ["O", 0.1395, 0.3047, 0.77], ["O", 0.2269, 0.4657, 0.8528], ["O", 0.7059, 0.9393, 0.6575], ["Hf", 0.6966, 0.6425, 0.649], ["O", 0.1684, 0.6847, 0.9035], ["O", 0.6188, 0.5899, 0.5925], ["O", 0.4445, 0.4119, 0.591], ["Hf", 0.0319, 0.2183, 0.7122], ["Hf", 0.895, 0.898, 0.5377], ["O", 0.3398, 0.9999, 0.7701], ["Ga", 0.1456, 0.3597, 0.5426], ["Hf", 0.601, 0.3836, 0.8484], ["Ga", 0.2874, 0.8938, 0.6102], ["O", 0.0578, 0.5509, 0.7869], ["O", 0.4915, 0.6782, 0.7921], ["O", 0.5226, 0.7423, 0.6438], ["O", 0.5171, 0.9653, 0.4996], ["Ga", 0.6259, 0.0766, 0.5308], ["O", 0.4547, 0.2878, 0.8608], ["Hf", 0.0741, 0.3987, 0.8236], ["Hf", 0.4331, 0.3754, 0.5272], ["O", 0.8544, 0.2918, 0.4877], ["Ga", 0.0809, 0.2493, 0.9092], ["O", 0.3989, 0.9439, 0.6535], ["O", 0.6455, 0.1404, 0.9731], ["O", 0.8678, 0.3061, 0.7107], ["O", 0.91, 0.4642, 0.8455], ["O", 0.9758, 0.7691, 0.7864], ["O", 0.2955, 0.7494, 0.5819], ["O", 0.8627, 0.8647, 0.4697], ["Hf", 0.7976, 0.7654, 0.9266], ["Hf", 0.38, 0.1436, 0.9055], ["O", 0.8797, 0.7223, 0.8716], ["O", 0.7958, 0.0215, 0.864], ["O", 0.9925, 0.0377, 0.5014], ["O", 0.1717, 0.8893, 0.6525], ["O", 0.0288, 0.7797, 0.5416], ["Hf", 0.4759, 0.3594, 0.7364], ["O", 0.9326, 0.9287, 0.6074], ["Hf", 0.4047, 0.6611, 0.6889], ["O", 0.4174, 0.5962, 0.9292], ["O", 0.3834, 0.8122, 0.7279], ["O", 0.657, 0.2322, 0.8128], ["Hf", 0.721, 0.1235, 0.9108], ["O", 0.9311, 0.7993, 0.9635], ["Hf", 0.841, 0.0497, 0.6465], ["O", 0.8611, 0.6781, 0.6255], ["O", 0.4039, 0.2253, 0.7751], ["O", 0.0722, 0.5067, 0.5384], ["Hf", 0.8878, 0.6323, 0.8162], ["Hf", 0.1752, 0.6701, 0.5383], ["Ga", 0.2207, 0.4316, 0.719], ["O", 0.012, 0.1662, 0.6505], ["O", 0.26, 0.2955, 0.5084], ["O", 0.2965, 0.0305, 0.9407], ["O", 0.7154, 0.4797, 0.6691], ["O", 0.6573, 0.8065, 0.8788], ["O", 0.3333, 0.0911, 0.8442], ["Hf", 0.9253, 0.124, 0.831], ["Hf", 0.1132, 0.6966, 0.7489], ["O", 0.0907, 0.2186, 0.8469], ["Hf", 0.4315, 0.6083, 0.586], ["O", 0.7486, 0.8073, 0.5446], ["O", 0.687, 0.5351, 0.8727], ["O", 0.7978, 0.5168, 0.7696], ["O", 0.3276, 0.4576, 0.768], ["Ga", 0.4269, 0.1108, 0.5826], ["O", 0.1371, 0.6331, 0.4695], ["O", 0.8399, 0.9845, 0.7895], ["O", 0.2272, 0.6017, 0.7125], ["O", 0.3517, 0.3618, 0.6891], ["O", 0.0343, 0.4198, 0.9083], ["O", 0.098, 0.6044, 0.9875], ["O", 0.3556, 0.1805, 0.6266], ["O", 0.066, 0.1788, 0.9601], ["O", 0.6536, 0.6595, 0.4659], ["O", 0.3683, 0.8186, 0.9672], ["O", 0.3278, 0.9822, 0.5628], ["Hf", 0.6697, 0.6505, 0.532], ["O", 0.6262, 0.2784, 0.723], ["O", 0.9225, 0.4058, 0.6204], ["O", 0.0234, 0.2499, 0.5577], ["O", 0.1033, 0.3627, 0.6871], ["O", 0.5612, 0.0089, 0.586], ["O", 0.2508, 0.7211, 0.7967], ["O", 0.4184, 0.3885, 0.4604], ["O", 0.2498, 0.2671, 0.904], ["Ga", 0.1151, 0.5528, 0.9306], ["O", 0.3197, 0.5401, 0.5391], ["Hf", 0.358, 0.4159, 0.9074], ["O", 0.8699, 0.3609, 0.9722], ["O", 0.5551, 0.9494, 0.8059], ["Hf", 0.503, 0.128, 0.818], ["Ga", 0.9107, 0.1759, 0.5223], ["Hf", 0.7167, 0.8912, 0.8266], ["O", 0.5075, 0.5422, 0.7165], ["O", 0.6182, 0.7097, 0.9509], ["O", 0.8993, 0.2599, 0.7929], ["O", 0.6494, 0.1306, 0.4705], ["O", 0.5576, 0.0908, 0.8839], ["O", 0.895, 0.215, 0.8909], ["Hf", 0.8415, 0.4228, 0.9062], ["O", 0.5032, 0.7384, 0.5443], ["Hf", 0.9426, 0.552, 0.5834], ["O", 0.7913, 0.0705, 0.5457], ["O", 0.3451, 0.5757, 0.6404], ["O", 0.088, 0.6517, 0.6061]]}, "structure_after_r2scan": {"lattice_angstrom": [[11.115, 0.0, 0.0], [0.0, 11.115, 0.0], [0.0, 0.0, 31.276]], "sites_fractional": [["Ga", 0.9645, 0.9789, 0.4462], ["Ga", 0.2752, 0.2964, 0.4473], ["Ga", 0.0301, 0.5339, 0.4394], ["Ga", 0.2331, 0.7476, 0.4436], ["Ga", 0.5301, 0.0254, 0.4443], ["Ga", 0.7433, 0.2448, 0.4461], ["Ga", 0.5287, 0.5157, 0.4496], ["Ga", 0.7469, 0.7675, 0.439], ["P", 0.1279, 0.3807, 0.4018], ["As", 0.3706, 0.131, 0.4057], ["P", 0.1183, 0.8819, 0.4025], ["As", 0.3834, 0.6326, 0.4044], ["P", 0.6332, 0.3816, 0.4024], ["As", 0.8734, 0.1262, 0.3993], ["P", 0.6236, 0.8876, 0.3966], ["As", 0.8747, 0.6294, 0.3995], ["Ga", 0.0055, 0.2497, 0.3564], ["Ga", 0.2461, 0.0035, 0.3578], ["Ga", 0.0079, 0.7533, 0.3555], ["Ga", 0.2541, 0.5083, 0.357], ["Ga", 0.5055, 0.2537, 0.3588], ["Ga", 0.7488, 0.005, 0.3536], ["Ga", 0.5041, 0.7529, 0.3559], ["Ga", 0.7479, 0.4991, 0.3556], ["P", 0.125, 0.125, 0.311], ["As", 0.375, 0.375, 0.311], ["P", 0.125, 0.625, 0.311], ["As", 0.375, 0.875, 0.311], ["P", 0.625, 0.125, 0.311], ["As", 0.875, 0.375, 0.311], ["P", 0.625, 0.625, 0.311], ["As", 0.875, 0.875, 0.311], ["Ga", 0.0044, 0.0, 0.2665], ["Ga", 0.2456, 0.25, 0.2665], ["Ga", 0.0044, 0.5, 0.2665], ["Ga", 0.2456, 0.75, 0.2665], ["Ga", 0.5044, 0.0, 0.2665], ["Ga", 0.7456, 0.25, 0.2665], ["Ga", 0.5044, 0.5, 0.2665], ["Ga", 0.7456, 0.75, 0.2665], ["P", 0.125, 0.375, 0.2221], ["As", 0.375, 0.125, 0.2221], ["P", 0.125, 0.875, 0.2221], ["As", 0.375, 0.625, 0.2221], ["P", 0.625, 0.375, 0.2221], ["As", 0.875, 0.125, 0.2221], ["P", 0.625, 0.875, 0.2221], ["As", 0.875, 0.625, 0.2221], ["Ga", 0.0044, 0.25, 0.1777], ["Ga", 0.2456, 0.0, 0.1777], ["Ga", 0.0044, 0.75, 0.1777], ["Ga", 0.2456, 0.5, 0.1777], ["Ga", 0.5044, 0.25, 0.1777], ["Ga", 0.7456, 0.0, 0.1777], ["Ga", 0.5044, 0.75, 0.1777], ["Ga", 0.7456, 0.5, 0.1777], ["P", 0.125, 0.125, 0.1333], ["As", 0.375, 0.375, 0.1333], ["P", 0.125, 0.625, 0.1333], ["As", 0.375, 0.875, 0.1333], ["P", 0.625, 0.125, 0.1333], ["As", 0.875, 0.375, 0.1333], ["P", 0.625, 0.625, 0.1333], ["As", 0.875, 0.875, 0.1333], ["Ga", 0.007, 0.9999, 0.0871], ["Ga", 0.248, 0.2424, 0.087], ["Ga", 0.0052, 0.4974, 0.0914], ["Ga", 0.2502, 0.7475, 0.0878], ["Ga", 0.5025, 0.0019, 0.0879], ["Ga", 0.7447, 0.2486, 0.0868], ["Ga", 0.5079, 0.4963, 0.0875], ["Ga", 0.7396, 0.752, 0.089], ["P", 0.1106, 0.3621, 0.0469], ["As", 0.3784, 0.1179, 0.0383], ["P", 0.1345, 0.8751, 0.0417], ["As", 0.3769, 0.6163, 0.0421], ["P", 0.6297, 0.38, 0.0388], ["As", 0.8671, 0.1148, 0.0422], ["P", 0.6145, 0.8699, 0.0419], ["As", 0.8739, 0.6236, 0.0494], ["Ga", 0.9748, 0.2572, 0.9982], ["Ga", 0.2799, 0.9568, 0.9923], ["Ga", 0.0087, 0.7397, 0.0061], ["Ga", 0.2148, 0.5047, 0.0084], ["Ga", 0.5195, 0.242, 0.9948], ["Ga", 0.7227, 0.0039, 0.9976], ["Ga", 0.4971, 0.7444, 0.9941], ["Ga", 0.7863, 0.4879, 0.9984], ["Ga", 0.3062, 0.73, 0.9187], ["O", 0.731, 0.1992, 0.6318], ["O", 0.5439, 0.4969, 0.5102], ["O", 0.6655, 0.7111, 0.7082], ["O", 0.1682, 0.3707, 0.6021], ["O", 0.6785, 0.3107, 0.8995], ["O", 0.3919, 0.7494, 0.8655], ["O", 0.8925, 0.0367, 0.7045], ["Ga", 0.7666, 0.3463, 0.6519], ["O", 0.7151, 0.7244, 0.7992], ["O", 0.129, 0.873, 0.7397], ["Hf", 0.6242, 0.6151, 0.7566], ["O", 0.1574, 0.1158, 0.723], ["Hf", 0.3744, 0.8394, 0.7886], ["O", 0.4349, 0.285, 0.9446], ["O", 0.7999, 0.5668, 0.9443], ["O", 0.7468, 0.9554, 0.9416], ["Ga", 0.5327, 0.9124, 0.6352], ["Ga", 0.3193, 0.357, 0.6296], ["Ga", 0.3915, 0.8707, 0.5268], ["Hf", 0.2014, 0.1432, 0.7889], ["O", 0.4528, 0.5094, 0.8584], ["O", 0.4863, 0.2055, 0.5394], ["O", 0.0393, 0.0386, 0.7921], ["Hf", 0.3251, 0.5783, 0.8175], ["Hf", 0.9898, 0.7848, 0.6376], ["O", 0.5722, 0.438, 0.7842], ["O", 0.803, 0.5671, 0.5384], ["O", 0.9708, 0.7644, 0.7011], ["O", 0.2253, 0.4502, 0.9523], ["O", 0.2634, 0.7984, 0.4985], ["Hf", 0.249, 0.9634, 0.7043], ["Hf", 0.9481, 0.9191, 0.7487], ["Ga", 0.0291, 0.2985, 0.6214], ["Hf", 0.7335, 0.3326, 0.7583], ["Hf", 0.5423, 0.6557, 0.8907], ["O", 0.1243, 0.3141, 0.77], ["O", 0.2178, 0.47, 0.8548], ["O", 0.6835, 0.9328, 0.6547], ["Hf", 0.6735, 0.6468, 0.6481], ["O", 0.1587, 0.6839, 0.9029], ["O", 0.599, 0.5981, 0.5912], ["O", 0.4306, 0.4158, 0.5899], ["Hf", 0.9913, 0.2135, 0.7137], ["Hf", 0.8791, 0.9009, 0.5366], ["O", 0.3141, 0.002, 0.767], ["Ga", 0.1261, 0.3598, 0.5436], ["Hf", 0.5878, 0.382, 0.8474], ["Ga", 0.2644, 0.8974, 0.6093], ["O", 0.0408, 0.5522, 0.7907], ["O", 0.4717, 0.6832, 0.789], ["O", 0.4915, 0.7401, 0.6445], ["O", 0.5016, 0.9683, 0.4989], ["Ga", 0.609, 0.0787, 0.5311], ["O", 0.4405, 0.2861, 0.8595], ["Hf", 0.0642, 0.4042, 0.8273], ["Hf", 0.4162, 0.3778, 0.5268], ["O", 0.8454, 0.2925, 0.4876], ["Ga", 0.0626, 0.2425, 0.906], ["O", 0.374, 0.9516, 0.6527], ["O", 0.6371, 0.1382, 0.9721], ["O", 0.8357, 0.3109, 0.7055], ["O", 0.8854, 0.4439, 0.841], ["O", 0.9492, 0.7617, 0.7843], ["O", 0.2752, 0.7507, 0.583], ["O", 0.8539, 0.8667, 0.468], ["Hf", 0.7878, 0.7584, 0.9265], ["Hf", 0.3615, 0.1385, 0.905], ["O", 0.8721, 0.7006, 0.8729], ["O", 0.7731, 0.0185, 0.861], ["O", 0.9772, 0.0395, 0.5018], ["O", 0.1467, 0.8905, 0.6511], ["O", 0.0107, 0.7805, 0.5395], ["Hf", 0.4492, 0.3629, 0.7374], ["O", 0.9103, 0.9269, 0.6062], ["Hf", 0.3734, 0.6522, 0.6886], ["O", 0.4048, 0.5892, 0.9299], ["O", 0.3553, 0.8111, 0.7247], ["O", 0.6423, 0.2302, 0.8117], ["Hf", 0.7048, 0.1193, 0.9093], ["O", 0.9193, 0.7973, 0.9633], ["Hf", 0.815, 0.0502, 0.6436], ["O", 0.8388, 0.6771, 0.6245], ["O", 0.3793, 0.2257, 0.775], ["O", 0.0527, 0.5079, 0.5368], ["Hf", 0.8658, 0.6232, 0.8159], ["Hf", 0.1576, 0.6718, 0.5376], ["Ga", 0.1894, 0.4204, 0.7219], ["O", 0.9786, 0.167, 0.6504], ["O", 0.2428, 0.3025, 0.508], ["O", 0.2799, 0.0251, 0.94], ["O", 0.6875, 0.4821, 0.6652], ["O", 0.6498, 0.8001, 0.8779], ["O", 0.3142, 0.0884, 0.8428], ["Hf", 0.9022, 0.1178, 0.8266], ["Hf", 0.0934, 0.6948, 0.7501], ["O", 0.0699, 0.2177, 0.8426], ["Hf", 0.4128, 0.612, 0.5857], ["O", 0.7297, 0.8135, 0.5397], ["O", 0.6769, 0.5322, 0.8716], ["O", 0.7785, 0.5138, 0.7667], ["O", 0.312, 0.467, 0.7705], ["Ga", 0.4078, 0.1163, 0.5828], ["O", 0.1281, 0.6333, 0.4687], ["O", 0.8146, 0.9744, 0.7871], ["O", 0.1971, 0.5917, 0.7125], ["O", 0.3242, 0.361, 0.6909], ["O", 0.0222, 0.42, 0.9023], ["O", 0.0906, 0.6044, 0.9858], ["O", 0.3357, 0.1934, 0.6249], ["O", 0.0519, 0.1754, 0.9573], ["O", 0.6411, 0.6602, 0.4642], ["O", 0.3605, 0.8166, 0.9673], ["O", 0.3085, 0.9864, 0.5624], ["Hf", 0.6502, 0.6558, 0.5304], ["O", 0.598, 0.2798, 0.7222], ["O", 0.8974, 0.4062, 0.6183], ["O", 0.0078, 0.2496, 0.5601], ["O", 0.0738, 0.3535, 0.6868], ["O", 0.5394, 0.0101, 0.5859], ["O", 0.2316, 0.7242, 0.7962], ["O", 0.408, 0.3862, 0.4596], ["O", 0.2324, 0.263, 0.9008], ["Ga", 0.1034, 0.5508, 0.929], ["O", 0.3021, 0.5434, 0.5388], ["Hf", 0.3445, 0.4114, 0.9068], ["O", 0.8638, 0.3597, 0.9699], ["O", 0.5297, 0.9507, 0.804], ["Hf", 0.4817, 0.1312, 0.8176], ["Ga", 0.8968, 0.1779, 0.5238], ["Hf", 0.6895, 0.89, 0.8246], ["O", 0.4868, 0.543, 0.7153], ["O", 0.6071, 0.7076, 0.9508], ["O", 0.8791, 0.2316, 0.7792], ["O", 0.6394, 0.1304, 0.4702], ["O", 0.5388, 0.0881, 0.8831], ["O", 0.8792, 0.2091, 0.8878], ["Hf", 0.8259, 0.4205, 0.9045], ["O", 0.4829, 0.7425, 0.5436], ["Hf", 0.9216, 0.5519, 0.5818], ["O", 0.7748, 0.0738, 0.5467], ["O", 0.3241, 0.562, 0.6396], ["O", 0.0654, 0.6534, 0.6051]]}, "definitions": "The barrier for holes is the channel's valence edge less the insulator's, and that for electrons is the insulator's conduction edge less the channel's. By our own rule, the glass's valence edge passes over one filled level for every 20 anions, which in oxides usually puts it 0.2 to 0.7 eV under the highest, and with nitrogen can put it further. Its conduction edge passes over up to as many empty levels that are spread over fewer than ten atoms.", "run_times": ["r²SCAN and HSE06 on the channel's crystal in our DFT code (8 atoms): 49 s on 16 vCPUs (AMD EPYC).", "melt, quench and vibrations of the glass with PET-MAD, 6 runs (114 atoms): 1,248 to 3,515 s each on 4 vCPUs (AMD EPYC, Intel Xeon).", "r²SCAN relaxation of the glass in our DFT code, 6 runs (114 atoms): 141 to 385 s each on 16 vCPUs (AMD EPYC).", "levels of the glass in our DFT code, once with HSE06 and twice with dielectric-dependent PBE0, 6 runs (114 atoms): 635 to 1,113 s each on 16 vCPUs (AMD EPYC, Intel Xeon).", "melt and quench of the insulator on the channel with PET-MAD, 10 runs (231 atoms): 553 to 1,708 s each on 16 vCPUs (AMD EPYC, Intel Xeon).", "r²SCAN relaxation of the stack in our DFT code, 10 runs (231 atoms): 288 to 601 s each on 16 vCPUs (AMD EPYC, Intel Xeon)."]}